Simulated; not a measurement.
{"formula": "RbCuFe2Cl8", "space_group": "C2/m", "property": "orbital make-up of the electronic states", "method": {"name": "r²SCAN+U+rVV10 (U = 2.5 eV on Fe), with Löwdin's projections of the states", "program": "our DFT code", "known_error": "In our tests on eleven compounds of Cr to Ni, VASP's U, which acts on other orbitals than our DFT code's, gave the d states 1 to 9 points more of the valence edge, in one made the lowest empty state another band's, and moved the d states' centre up by up to 0.4 eV and the anion's p down by up to 0.6 in the five where those were compared, while another choice of orbitals often changes a share by 10 to 60% of itself."}, "notes": ["Our DFT code projects the states on free atoms' orbitals, made orthogonal by Löwdin's method, and our own script averages over energy, so counts and shares are approximate.", "A shell's centre is the mean energy of the middle 80% of its filled states, over all its element's atoms, and its marks are the means around their 10% and 90% points. Its count includes its share of the bonds, so a formally empty shell has one too.", "Energies are from the valence-band top, and states are counted down to −12 eV, or −17 for Rb 4p and Cl 3p. A shell may have gaps between its marks, so its centre is a mean and needn't be a level. Weight in a distant band can pull a mark far out, and the centre too.", "The U lowers the filled states of the shell that it acts on and raises the empty ones, so these figures depend on its size.", "The shares of the highest filled and the lowest empty state are means over any states that are degenerate with them. Those within 0.3 eV can differ, since a flatter band nearby can outweigh that state.", "The rest of the states lies in shells that aren't named, such as most elements' outer s, or in no orbital, as between the atoms. Most metals' empty p shells aren't projected on, so their neighbours' counts and shares take in part of that weight.", "These states are calculated without spin–orbit coupling, which would split Rb 4p.", "The remaining notes are on the crystal's structure and ground state.", "r²SCAN binds monovalent Cu in halides too weakly against divalent Cu and the metal, by 0.3 to 0.5 eV for each Cu atom in our tests against measurement. So it makes the real CuCl, CuBr and CuI unstable, and halides with less Cu too stable.", "In our tests on five chlorides and bromides, the gap in r²SCAN with a U was up to 1.5 eV too narrow.", "r²SCAN+U+rVV10 can choose the wrong magnetic order, or give one to a crystal that really has none."], "structure": {"cell": {"a": 9.957, "b": 7.09, "c": 9.118, "beta": 100.15}, "sites": [["Rb", "2a", 0, 0, 0], ["Cu", "2c", 0, 0, 0.5], ["Fe", "4i", 0.3951, 0, 0.7091], ["Cl", "4i", 0.2383, 0, 0.5035], ["Cl", "4i", 0.3195, 0, 0.9229], ["Cl", "8j", 0.0288, 0.2487, 0.7021]], "relaxed_in": "r²SCAN+U+rVV10 (U = 2.5 eV on Fe)", "starting_structure": "a calculated one from the Alexandria database"}, "values": {"filled_shells": {"Rb 4p": {"electrons_per_atom": 6.0, "centre_eV": -10.29, "lower_mark_eV": -10.3, "upper_mark_eV": -10.3}, "Cu 3d": {"electrons_per_atom": 9.7, "centre_eV": -0.95, "lower_mark_eV": -3.1, "upper_mark_eV": -0.2}, "Fe 3d": {"electrons_per_atom": 5.9, "centre_eV": -6.61, "lower_mark_eV": -7.4, "upper_mark_eV": -2.7}, "Cl 3p": {"electrons_per_atom": 5.6, "centre_eV": -3.31, "lower_mark_eV": -5.2, "upper_mark_eV": -2.1}}, "shares_within_0.3_eV_of_the_valence_band_top_percent": {"Cu 3d": 66, "Cl 3p": 21, "Fe 3d": 9, "the rest": 3}, "shares_within_0.3_eV_of_the_conduction_band_bottom_percent": {"Fe 3d": 76, "Cl 3p": 17, "Cu 3d": 4, "the rest": 3}, "shares_of_the_highest_filled_state_percent": {"Cu 3d": 68, "Cl 3p": 25, "Fe 3d": 3, "the rest": 4}, "shares_of_the_lowest_empty_state_percent": {"Fe 3d": 80, "Cl 3p": 16, "the rest": 3}}, "ground_state": {"method": "r²SCAN+U+rVV10", "program": "our DFT code", "energy_above_hull_meV_per_atom": 62, "magnetic_order": "antiferromagnetic"}, "notes_on_the_results": {"notes": ["The highest energy at which Rb 4p holds most of the states is −10.25 eV, and the next band begins 2.75 eV above that."]}, "run_times": {"this_property": ["Our DFT code, r²SCAN+U+rVV10 single point with density of states (24 atoms, 48 k-points, 336-point k-mesh for the density of states, spin-polarised): 2.8 min on 16 vCPUs (Intel Xeon)."]}}